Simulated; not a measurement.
{"formula": "AgFeSe2", "space_group": "I-42d", "property": "a calculation that gave no result", "of": "each d shell's own U and V, and the gap and moments with them", "method": {"name": "linear response for U and V, starting from the crystal as relaxed in r²SCAN", "program": "dft", "settings": {"element": "Fe"}, "in_general": "U, the repulsion within a d shell, and V, that with the ligands' p shells, come from their occupations' response to shifted levels, self-consistently in PBEsol, on the ground state's structure and magnetic order. A U belongs to its functional and orbitals, here the 2+ ions'. Gaps missed measured ones by 0.7 eV on average. A 3d oxide's valence top can be falsely O p, as in LiCoO₂. The DFT code calculates the states, their responses and each U and V. Our own scripts take means, gaps and orbitals' shares from its outputs, and the middle of any V that it gives only as a range."}, "notes": ["Its times may leave out other runs that it had begun."], "structure": {"cell": {"a": 5.924, "c": 10.952}, "sites": [["Ag", "4a", 0, 0, 0], ["Fe", "4b", 0, 0, 0.5], ["Se", "8d", 0.2891, 0.25, 0.125]], "relaxed_in": "r²SCAN", "starting_structure": "a calculated one from the Alexandria database"}, "notes_on_the_results": {"notes": ["The linear response did not settle on one U and V."]}, "run_times": {"this_calculation": ["PBEsol+U+V self-consistent Hubbard parameters by DFPT with ground states and bands, with its SCF unconverged (8 atoms, 2×2×2 k-mesh, 4-point q-mesh, spin-polarised): 72 s on 16 vCPUs (Intel Xeon)."]}}